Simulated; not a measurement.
{"fragment": "Al(C2H5)2", "formula": "AlC4H10", "face": "Ni₂Al₃(10-11)", "about": "Part of a network of reactions for the thermal atomic layer deposition of Ni2Al3 on itself. The slab was cut from the crystal at rev-vdW-DF2's lattice (a = 4.023, c = 4.895 Å), and is 8.5 Å thick, with its lowest 56% of atoms held and Al outermost. In rev-vdW-DF2 it had the lowest surface energy of 27 endings of 9 low-index faces that aren't polar, each in its smallest cell, at chemical potentials midway between those of the film's equilibria with its two neighbouring solids. In rev-vdW-DF2's tests of this slab with Cl, CO and an adatom, a finer k-mesh than the energies' moved an energy of adsorption by up to 0.01 eV (0.9%), a wider cell (where the site was the same) by 0.01 eV (0.9%), and more held layers by 0.04 eV (2.9%), where the percentages are of those energies' mean size.", "method": "Plane-wave PAW DFT. rev-vdW-DF2 made the structures and vibrations, from starts that learned potentials proposed, and r²SCAN+rVV10, optB88-vdW and RPBE are single points on those structures. optB88-vdW is close kin to rev-vdW-DF2, so their agreement shows little, and RPBE has no dispersion, so it binds large fragments too weakly. A star marks what is adsorbed. Each fragment is alone in its cell on a clean face, where a film that grows is crowded and rough. Energies are electronic, with no zero-point energy unless they say so. The slab is Al60Ni30, with its lowest 50 atoms held, in a cell of 1.21 nm² by 27.5 Å, with a dipole correction. Its k-mesh is 2×2 shifted for structures and 3×3 for energies, which are extrapolated from a Gaussian smearing of 0.2 eV. Each energy had a search for lower electronic states. rev-vdW-DF2's also tested for a magnet, and the other methods have spin only where it found one. Free molecules and solids were relaxed in rev-vdW-DF2 too, in cells and meshes of their own, and each method has one cutoff for them and the slab. Atoms count as bonded within 1.22 times the sum of their covalent radii plus 0.1 Å, and hollows of different stacking aren't told apart. Wavenumbers are with the slab held still, so by the reduced mass the stretch of a bond to one of its atoms is too low, by up to about half where that atom is much the lighter.", "search": "The learned potential PET-MAD relaxed 112 starts, which were made by docking it at random sites. It then tried 96 changes to the lowest. Another learned potential relaxed 144 more starts. DFT relaxed 5 of the proposed structures.", "known_errors": ["Against 9 binding energies of H, O and small molecules on Ru, Rh and Ir, derived from measurements, the mean absolute error was 0.33 eV (29% of the mean size) in rev-vdW-DF2, 0.49 (43%) in r²SCAN+rVV10, 0.33 (29%) in optB88-vdW and 0.29 (25%) in RPBE. In rev-vdW-DF2, all of them were too strong. RPBE's error is mostly that of NH₃ and two alkanes, which it binds too weakly or not at all. In rev-vdW-DF2, 7 differences between them of over 0.2 eV (0.61 on average) were 25% off, and 100% had the right sign. So rev-vdW-DF2 missed our pass mark (0.2 eV and 25%, with differences under 50% off and 85% right in sign). Trends between faces are barely tested. No measured case had a halogen, a precursor or a large ligand, or was on Mo or a compound.", "In all 26 whole reactions that were checked against tabulated enthalpies (of metal halides, carbonyls and RuO₄), all four methods put the way from the gaseous precursor to the film too far uphill, by a mean 1.6 to 1.9 eV a molecule (47% to 57% of the mean size). Their spread doesn't show this error, and how it's shared among the steps is unknown.", "A random 75 early fragments were searched again, about three times as hard and from another seed. In rev-vdW-DF2 that found a state over 0.1 eV lower (3% of a mean formation energy) in 6 of them, by at most 0.8 eV. The larger ones among them had had about 50 to 65 starts on PET-MAD, where later ones have 112."], "first_starts_that_became_something_else_on_PET-MAD": {"Al(C2H5)* + C2H5*": 4}, "formation_energy_eV": {"reaction": "Al(solid) + 4 CH4(g) → Al(C2H5)2* + 3 H2(g)", "rev-vdW-DF2": 1.8, "r²SCAN+rVV10": 1.97, "optB88-vdW": 1.63, "RPBE": 2.89, "range": "1.26 eV, 61% of their mean size (0.34 eV without RPBE)", "signs": "agree"}, "in_rev-vdW-DF2": {"bonded": "Al to 4 Al; C to 1 Al", "bonds_to_the_slab_Å": {"Al1–Al(s)": [2.65, 2.72, 2.72, 2.74], "C9–Al(s)": [2.26]}, "own_bonds_Å": {"Al1–C2": 1.99, "C2–C5": 1.53, "Al1–C9": 2.16, "C9–C12": 1.53}, "bader_charge_e": -0.39, "bader_charges_e": {"Al1": 1.2, "C2": -0.63, "C5": 0.03, "C9": -0.85, "C12": 0.02}, "work_function_eV": {"clean": 3.87, "with_it": 3.75}, "largest_move_of_a_slab_atom_Å": 0.29, "wavenumbers_cm-1": "29 65 69 73 103 131 133 139 180 214 241 279 288 392 481 581 587 873 894 927 940 979 986 1151 1160 1191 1212 1354 1357 1362 1394 1425 1435 1438 1448 2794 2904 2906 2910 2911 2946 2962 2964 2966 2999", "poses_and_their_eV_above_it_on_the_structures_mesh": [["Al to 4 Al; C to 1 Al", 0.0], ["Al to 4 Al; C to 1 Al", 0.03]], "structure_Å": "Al1 0.00 0.00 1.95; C2 -0.36 -0.82 3.73; H3 0.60 -0.87 4.28; H4 -1.01 -0.14 4.32; C5 -0.99 -2.21 3.64; H6 -0.35 -2.92 3.09; H7 -1.18 -2.65 4.64; H8 -1.96 -2.18 3.12; C9 1.09 1.81 2.40; H10 1.69 1.17 3.08; H11 1.91 2.42 1.94; C12 0.16 2.75 3.17; H13 -0.50 3.31 2.49; H14 0.73 3.49 3.76; H15 -0.49 2.19 3.87; Al(s) -1.73 0.98 0.09; Al(s) 1.69 -1.06 0.08; Al(s) 1.00 1.66 0.14; Al(s) -0.95 -1.60 -0.03"}, "run_times": ["a search for a fragment's poses with the learned potential PET-MAD (105 atoms): 1,145 s on 16 vCPUs (AMD EPYC).", "relaxations with a learned potential, and not DFT (105 atoms): 32 s on one shared H100.", "rev-vdW-DF2 relaxation of a slab, 6 runs (90 to 105 atoms): 31 to 332 s each on 16 vCPUs (AMD EPYC, Intel Xeon).", "rev-vdW-DF2 single point on a slab, with a search for lower electronic states, 3 runs (90 to 105 atoms): 22 to 587 s each on 16 vCPUs (AMD EPYC, Intel Xeon).", "r²SCAN+rVV10 single point on a slab, with a search for lower electronic states, 2 runs (90 to 105 atoms): 209 to 212 s each on 16 vCPUs (Intel Xeon).", "optB88-vdW single point on a slab, with a search for lower electronic states, 2 runs (90 to 105 atoms): 53 to 123 s each on 16 vCPUs (AMD EPYC, Intel Xeon).", "RPBE single point on a slab, with a search for lower electronic states, 2 runs (90 to 105 atoms): 87 to 205 s each on 16 vCPUs (Intel Xeon).", "rev-vdW-DF2 force constants of an adsorbate by finite differences in the DFT code, 3 runs (105 atoms): 460 to 611 s each on 16 vCPUs (AMD EPYC)."]}